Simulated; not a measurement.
{"series": "Core levels after adsorption of the monoaminosilanes on bare Si(100), with buckled dimers (p(2×2))", "what_changes": "the amino group", "about": "These values are gathered from the members' own records, and the series may have further members that aren't given here. A pair of members is compared in the methods that have both. The methods disagree on it if two put it in opposite orders, each by more than any stated margin, and it's otherwise too close to tell if one is within that margin. Signs are counted likewise. A percentage is null where the mean size is within the margin. Agreement between methods doesn't show that they're right.", "quantities": [{"quantity": "Si 2p3/2 binding energy from the clean face's vacuum level, in eV", "methods_and_checks": ["Plane-wave PAW DFT in VASP 6.6.1, as the difference of total energies with and without a core hole, corrected on a surface for the hole's periodic images. Each functional takes the same structure, which r²SCAN+rVV10 in our DFT code relaxed, mostly from a learned potential's proposal. Each element's binding energies are tied to one measured line, so the functionals' agreement on their size shows little, and it's their changes between members that test them. The runs have a frozen core, and on our test molecules r²SCAN's 2p shifts of Al, Si, P and S were on average 6 to 7% larger than all-electron PySCF's, by up to 0.6 eV, and some metals' were off by as large a share or more. A small shift whose initial- and final-state parts nearly cancel can be off by a larger one. A member with unlike atoms of an element gives the sort that its note names. Unless the quantity names an element, that atom can be of another element from one member to the next, as the one that binds comes first. Outside metals each face has its own zero, its vacuum level, so a change of binding energy between faces includes that of their potentials, and spectra wouldn't show it as it stands. Members can differ in their site and coverage, and their own records have the known errors."], "members": [{"member": "SiH3(NMe2)", "note": "2p3/2 of Si in SiH3(NMe2), bonded to 3 H and N; its sort is unchecked against measurements", "r²SCAN": 106.25, "HSE06": 106.32, "PBEsol": 106.1}, {"member": "SiH3(NEt2)", "note": "2p3/2 of Si in SiH3(NEt2), bonded to 3 H and N; its sort is unchecked against measurements", "r²SCAN": 106.21, "HSE06": 106.28, "PBEsol": 106.06}, {"member": "SiH3(NiPr2)", "note": "2p3/2 of Si in SiH3(NiPr2), bonded to 3 H and N; its sort is unchecked against measurements", "r²SCAN": 106.41, "HSE06": 106.51, "PBEsol": 106.25}, {"member": "SiH3(NSi2H6)", "note": "2p3/2 of Si in SiH3(NSi2H6), bonded to 3 H and N; its sort is unchecked against measurements", "r²SCAN": 106.69, "HSE06": 106.71, "PBEsol": 106.5}], "agreement": {"margin": 0.1, "all methods": {"on_each_member's_sign": {"agree": 4, "disagree": 0}, "on_each_pair's_order": {"agree": 5, "disagree": 0, "too_close_to_tell": 1}}, "HSE06 against r²SCAN": {"on_each_member's_sign": {"agree": 4, "disagree": 0}, "on_each_pair's_order": {"agree": 5, "disagree": 0, "too_close_to_tell": 1}, "mean_difference": 0.065, "mean_absolute_difference_as_percent_of_the_mean_size": 0.1, "mean_absolute_difference_in_changes_between_members_as_percent_of_their_mean_size": 15.0}, "PBEsol against r²SCAN": {"on_each_member's_sign": {"agree": 4, "disagree": 0}, "on_each_pair's_order": {"agree": 5, "disagree": 0, "too_close_to_tell": 1}, "mean_difference": -0.162, "mean_absolute_difference_as_percent_of_the_mean_size": 0.2, "mean_absolute_difference_in_changes_between_members_as_percent_of_their_mean_size": 8.1}}}, {"quantity": "shift of the named atom's line from the free molecule's, in eV", "methods_and_checks": ["Plane-wave PAW DFT in VASP 6.6.1, as the difference of total energies with and without a core hole, corrected on a surface for the hole's periodic images. Each functional takes the same structure, which r²SCAN+rVV10 in our DFT code relaxed, mostly from a learned potential's proposal. Each element's binding energies are tied to one measured line, so the functionals' agreement on their size shows little, and it's their changes between members that test them. The runs have a frozen core, and on our test molecules r²SCAN's 2p shifts of Al, Si, P and S were on average 6 to 7% larger than all-electron PySCF's, by up to 0.6 eV, and some metals' were off by as large a share or more. A small shift whose initial- and final-state parts nearly cancel can be off by a larger one. A member with unlike atoms of an element gives the sort that its note names. Unless the quantity names an element, that atom can be of another element from one member to the next, as the one that binds comes first. Outside metals each face has its own zero, its vacuum level, so a change of binding energy between faces includes that of their potentials, and spectra wouldn't show it as it stands. Members can differ in their site and coverage, and their own records have the known errors."], "members": [{"member": "SiH3(NMe2)", "note": "2p3/2 of Si in SiH3(NMe2), bonded to 3 H and N; counted from free SiH3(NMe2)'s Si bonded to 3 H and N; its sort is unchecked against measurements", "r²SCAN": -0.46, "HSE06": -0.4, "PBEsol": -0.58}, {"member": "SiH3(NEt2)", "note": "2p3/2 of Si in SiH3(NEt2), bonded to 3 H and N; counted from free SiH3(NEt2)'s Si bonded to 3 H and N; its sort is unchecked against measurements", "r²SCAN": -0.34, "HSE06": -0.29, "PBEsol": -0.46}, {"member": "SiH3(NiPr2)", "note": "2p3/2 of Si in SiH3(NiPr2), bonded to 3 H and N; counted from free SiH3(NiPr2)'s Si bonded to 3 H and N; its sort is unchecked against measurements", "r²SCAN": 0.0, "HSE06": 0.07, "PBEsol": -0.14}, {"member": "SiH3(NSi2H6)", "note": "2p3/2 of Si in SiH3(NSi2H6), bonded to 3 H and N; counted from free SiH3(NSi2H6)'s Si bonded to 3 H and N; its sort is unchecked against measurements", "r²SCAN": -0.46, "HSE06": -0.44, "PBEsol": -0.61}], "agreement": {"margin": 0.1, "all methods": {"on_each_member's_sign": {"agree": 3, "disagree": 0, "too_close_to_tell": 1}, "on_each_pair's_order": {"agree": 5, "disagree": 0, "too_close_to_tell": 1}}, "HSE06 against r²SCAN": {"on_each_member's_sign": {"agree": 3, "disagree": 0, "too_close_to_tell": 1}, "on_each_pair's_order": {"agree": 5, "disagree": 0, "too_close_to_tell": 1}, "mean_difference": 0.05, "mean_absolute_difference_as_percent_of_the_mean_size": 15.9, "mean_absolute_difference_in_changes_between_members_as_percent_of_their_mean_size": 10.7}, "PBEsol against r²SCAN": {"on_each_member's_sign": {"agree": 3, "disagree": 0, "too_close_to_tell": 1}, "on_each_pair's_order": {"agree": 5, "disagree": 0, "too_close_to_tell": 1}, "mean_difference": -0.132, "mean_absolute_difference_as_percent_of_the_mean_size": 42.1, "mean_absolute_difference_in_changes_between_members_as_percent_of_their_mean_size": 7.3}}}, {"quantity": "N 1s binding energy from the clean face's vacuum level, in eV", "methods_and_checks": ["Plane-wave PAW DFT in VASP 6.6.1, as the difference of total energies with and without a core hole, corrected on a surface for the hole's periodic images. Each functional takes the same structure, which r²SCAN+rVV10 in our DFT code relaxed, mostly from a learned potential's proposal. Each element's binding energies are tied to one measured line, so the functionals' agreement on their size shows little, and it's their changes between members that test them. The runs have a frozen core, and on our test molecules r²SCAN's 2p shifts of Al, Si, P and S were on average 6 to 7% larger than all-electron PySCF's, by up to 0.6 eV, and some metals' were off by as large a share or more. A small shift whose initial- and final-state parts nearly cancel can be off by a larger one. A member with unlike atoms of an element gives the sort that its note names. Unless the quantity names an element, that atom can be of another element from one member to the next, as the one that binds comes first. Outside metals each face has its own zero, its vacuum level, so a change of binding energy between faces includes that of their potentials, and spectra wouldn't show it as it stands. Members can differ in their site and coverage, and their own records have the known errors."], "members": [{"member": "SiH3(NMe2)", "note": "1s of N in SiH3(NMe2), bonded to 2 C and Si, and to Si of the surface; its sort is unchecked against measurements", "r²SCAN": 405.13, "HSE06": 405.17, "PBEsol": 405.17}, {"member": "SiH3(NEt2)", "note": "1s of N in SiH3(NEt2), bonded to 2 C and Si, and to Si of the surface; its sort is unchecked against measurements", "r²SCAN": 404.91, "HSE06": 404.95, "PBEsol": 404.94}, {"member": "SiH3(NiPr2)", "note": "1s of N in SiH3(NiPr2), bonded to 2 C and Si; its sort is unchecked against measurements", "r²SCAN": 403.73, "HSE06": 403.75, "PBEsol": 403.8}, {"member": "SiH3(NSi2H6)", "note": "1s of N in SiH3(NSi2H6), bonded to 3 Si, and to Si of the surface; its sort is unchecked against measurements", "r²SCAN": 404.2, "HSE06": 404.22, "PBEsol": 404.16}], "agreement": {"margin": 0.1, "all methods": {"on_each_member's_sign": {"agree": 4, "disagree": 0}, "on_each_pair's_order": {"agree": 6, "disagree": 0}}, "HSE06 against r²SCAN": {"on_each_member's_sign": {"agree": 4, "disagree": 0}, "on_each_pair's_order": {"agree": 6, "disagree": 0}, "mean_difference": 0.03, "mean_absolute_difference_as_percent_of_the_mean_size": 0.0, "mean_absolute_difference_in_changes_between_members_as_percent_of_their_mean_size": 1.6}, "PBEsol against r²SCAN": {"on_each_member's_sign": {"agree": 4, "disagree": 0}, "on_each_pair's_order": {"agree": 6, "disagree": 0}, "mean_difference": 0.025, "mean_absolute_difference_as_percent_of_the_mean_size": 0.0, "mean_absolute_difference_in_changes_between_members_as_percent_of_their_mean_size": 6.9}}}, {"quantity": "C 1s binding energy from the clean face's vacuum level, in eV", "methods_and_checks": ["Plane-wave PAW DFT in VASP 6.6.1, as the difference of total energies with and without a core hole, corrected on a surface for the hole's periodic images. Each functional takes the same structure, which r²SCAN+rVV10 in our DFT code relaxed, mostly from a learned potential's proposal. Each element's binding energies are tied to one measured line, so the functionals' agreement on their size shows little, and it's their changes between members that test them. The runs have a frozen core, and on our test molecules r²SCAN's 2p shifts of Al, Si, P and S were on average 6 to 7% larger than all-electron PySCF's, by up to 0.6 eV, and some metals' were off by as large a share or more. A small shift whose initial- and final-state parts nearly cancel can be off by a larger one. A member with unlike atoms of an element gives the sort that its note names. Unless the quantity names an element, that atom can be of another element from one member to the next, as the one that binds comes first. Outside metals each face has its own zero, its vacuum level, so a change of binding energy between faces includes that of their potentials, and spectra wouldn't show it as it stands. Members can differ in their site and coverage, and their own records have the known errors."], "members": [{"member": "SiH3(NMe2)", "note": "1s of C in SiH3(NMe2), bonded to 3 H and N; its sort is unchecked against measurements", "r²SCAN": 290.99, "HSE06": 290.99, "PBEsol": 290.88}, {"member": "SiH3(NEt2)", "note": "1s of C in SiH3(NEt2), bonded to 2 H, N and C; its sort is unchecked against measurements", "r²SCAN": 290.97, "HSE06": 291.0, "PBEsol": 290.91}, {"member": "SiH3(NiPr2)", "note": "1s of C in SiH3(NiPr2), bonded to H, N and 2 C; its sort is unchecked against measurements", "r²SCAN": 291.16, "HSE06": 291.18, "PBEsol": 291.14}], "agreement": {"margin": 0.1, "all methods": {"on_each_member's_sign": {"agree": 3, "disagree": 0}, "on_each_pair's_order": {"agree": 2, "disagree": 0, "too_close_to_tell": 1}}, "HSE06 against r²SCAN": {"on_each_member's_sign": {"agree": 3, "disagree": 0}, "on_each_pair's_order": {"agree": 2, "disagree": 0, "too_close_to_tell": 1}, "mean_difference": 0.0167, "mean_absolute_difference_as_percent_of_the_mean_size": 0.0, "mean_absolute_difference_in_changes_between_members_as_percent_of_their_mean_size": 15.8}, "PBEsol against r²SCAN": {"on_each_member's_sign": {"agree": 3, "disagree": 0}, "on_each_pair's_order": {"agree": 2, "disagree": 0, "too_close_to_tell": 1}, "mean_difference": -0.0633, "mean_absolute_difference_as_percent_of_the_mean_size": 0.0, "mean_absolute_difference_in_changes_between_members_as_percent_of_their_mean_size": 47.4}}}, {"quantity": "shift from the substrate's own line, of a surface atom that the species has changed, in eV", "methods_and_checks": ["Plane-wave PAW DFT in VASP 6.6.1, as the difference of total energies with and without a core hole, corrected on a surface for the hole's periodic images. Each functional takes the same structure, which r²SCAN+rVV10 in our DFT code relaxed, mostly from a learned potential's proposal. Each element's binding energies are tied to one measured line, so the functionals' agreement on their size shows little, and it's their changes between members that test them. The runs have a frozen core, and on our test molecules r²SCAN's 2p shifts of Al, Si, P and S were on average 6 to 7% larger than all-electron PySCF's, by up to 0.6 eV, and some metals' were off by as large a share or more. A small shift whose initial- and final-state parts nearly cancel can be off by a larger one. A member with unlike atoms of an element gives the sort that its note names. Unless the quantity names an element, that atom can be of another element from one member to the next, as the one that binds comes first. Outside metals each face has its own zero, its vacuum level, so a change of binding energy between faces includes that of their potentials, and spectra wouldn't show it as it stands. Members can differ in their site and coverage, and their own records have the known errors."], "members": [{"member": "SiH3(NMe2)", "note": "2p3/2 of surface Si bonded to 3 Si, and to N of the species; its sort is unchecked against measurements", "r²SCAN": 0.72, "HSE06": 0.74, "PBEsol": 0.67}, {"member": "SiH3(NEt2)", "note": "2p3/2 of surface Si bonded to 3 Si, and to N of the species; its sort is unchecked against measurements", "r²SCAN": 0.76, "HSE06": 0.79, "PBEsol": 0.71}, {"member": "SiH3(NiPr2)", "note": "2p3/2 of surface Si bonded to H and 3 Si; its sort is unchecked against measurements", "r²SCAN": 0.58, "HSE06": 0.67, "PBEsol": 0.51}, {"member": "SiH3(NSi2H6)", "note": "2p3/2 of surface Si bonded to 3 Si, and to N of the species; its sort is unchecked against measurements", "r²SCAN": 0.86, "HSE06": 0.88, "PBEsol": 0.79}], "agreement": {"margin": 0.1, "all methods": {"on_each_member's_sign": {"agree": 4, "disagree": 0}, "on_each_pair's_order": {"agree": 3, "disagree": 0, "too_close_to_tell": 3}}, "HSE06 against r²SCAN": {"on_each_member's_sign": {"agree": 4, "disagree": 0}, "on_each_pair's_order": {"agree": 3, "disagree": 0, "too_close_to_tell": 3}, "mean_difference": 0.04, "mean_absolute_difference_as_percent_of_the_mean_size": 5.5, "mean_absolute_difference_in_changes_between_members_as_percent_of_their_mean_size": 25.0}, "PBEsol against r²SCAN": {"on_each_member's_sign": {"agree": 4, "disagree": 0}, "on_each_pair's_order": {"agree": 4, "disagree": 0, "too_close_to_tell": 2}, "mean_difference": -0.06, "mean_absolute_difference_as_percent_of_the_mean_size": 8.2, "mean_absolute_difference_in_changes_between_members_as_percent_of_their_mean_size": 9.1}}}]}